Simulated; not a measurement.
{"film": "amorphous In–Ga oxide (In:Ga = 1:1)", "defect": "one added H", "method": "Plane-wave PAW DFT in VASP 6.6.1, with the potentials In_d, Ga_d_GW, Zn, O and H, at 450 eV, in a periodic amorphous cell of about 72 metal atoms, made self-consistent at the one k-point (¼, ¼, ¼). Each run begins with a rough one in PBEsol, which in a charged cell gives a BRMIX warning, as it starts from neutral atoms. Every run is a single point at a structure that r²SCAN relaxed in our DFT code, in a cell that a learned potential had quenched. A defect's structure is a minimum from a search about one site. It needn't be the lowest there, nor its charge the stable one. The cell has one defect for about 100 O, and a uniform background cancels any charge. Its O are matched to the perfect film's by the least movement, which also names any vacant site, and a distance from the defect is from the nearest of that site and its H. r²SCAN and LAK are meta-GGAs, and HSE06 is a screened hybrid. A shift is a core electron's binding energy, as XPS sees it, less its element's mean in the perfect cell. An initial-state shift has no hole, and is that of the depth of r²SCAN's 1s level, for the metals too. A shift with the hole comes from the cost in total energy of taking an electron from one atom's O 1s, In 3d, Ga 2p or Zn 2p shell and out of the cell, while the valence electrons relax, without spin, and the atoms and the other core electrons are held. That cost less the 1s level's depth is set against its mean over eight O, or two atoms of that metal, drawn at random from the perfect cell, and the difference is added to the initial-state shift. A defect's cell is aligned with the perfect one on the levels of the half of the atoms that lie furthest from the defect. The atoms described are any hydroxyl's O, the nearest metal to any H on metal and, where electrons are trapped, the nearby metal or pair of metals whose spheres gain most s electrons in r²SCAN. Beside an H, those must also match the metals that hold the electrons in our DFT code. If that leaves no O or no metal, the most changed one is added, which is that within 4 Å whose 1s level the defect moves most, up or down. In, Ga and Zn count as bonded to O within 2.65, 2.35 and 2.5 Å, and to H within 2.45, 2.2 and 2.25, and H to O within 1.3.", "film's_making": "The film is modelled by 8 cubic, periodic and stoichiometric cells of 180 atoms, with no surface and no hydrogen of their own. A learned potential cooled each from a melt, at 10 K/ps from 1,900 to 700 K, at no pressure. r²SCAN relaxed the cells to zero pressure, though a cube keeps a shear stress of about 1 GPa, and aged them: it put a vacancy (neutral, and +2) or a proton at each O, or a hydride beside each metal atom, relaxed, undid that and relaxed again, and kept any form that was over 0.04 eV lower with no O–O or metal–metal bond. A wider search can still find lower ones. A sputtered or ALD film isn't made so, and its structure may differ.", "known_errors": "An initial-state shift can have the wrong sign beside a defect: in our first 450 or so defects, r²SCAN's hole added 0.4 to 1.0 eV at a hydroxyl, and took 0.3 to 1.0 eV from a metal with trapped electrons, 0.2 ± 0.1 from a hydride's metal and 0.1 ± 0.2 from an O beside a vacancy. Beside a charged defect that was alone, with no free carriers, the shifts would be roughly 0.2 eV higher for each positive charge and lower for each negative one, which can be 100% of them, and that isn't added. The few drawn atoms leave the zero of the shifts with a hole unsure by about 0.04 eV, or 8% of a shift of 0.5 eV. In five defects' cells, a cutoff of 600 eV or four k-points moved r²SCAN's shifts by at most 0.01 eV, or 2% of their mean size. Between gases, such shifts were within about 5% of those of PySCF with all electrons, though each metal had only two or three gases. No larger cell was tried, and no second code has repeated a film.", "lab_check": "Against hydroxyls' measured O 1s shifts in eight crystalline hydroxides and oxyhydroxides, r²SCAN's were 14% (0.16 eV) off on average, mostly too small, which passes our bar of 25%. LAK's and HSE06's were 12% off. In amorphous InGaZnO₄, ZnGa₂O₄ and ZnAl₂O₄, seven separations of O 1s from a metal's line, less the same in that metal's own oxide, were 92% (0.23 eV) off in r²SCAN, which misses that bar, though the sources themselves scatter by 0.1 to 0.3 eV. The shifts of metal–metal bonds in GaSe and InSe had the right sign and were 33% too small, but are too few for a test. No shift at a vacancy or a hydride was checked.", "series": "XPS shifts: added H atoms in amorphous In–Ga oxide (In:Ga = 1:1)", "cell": {"name": "cell 8, site 169", "atoms_with_no_defect": "In36 Ga36 O108", "side_Å": 13.16, "film's_density_g/cm³": 6.02}, "charge": "−1", "hydrogen_is": "a hydroxyl", "atoms_within_4_Å_of_the_defect_or_described_below,_by_their_numbers_in_this_cell,_xyz_in_Å": "H 180: 0.00 0.00 0.00; O 150: -0.35 0.93 -0.17; O 78: 0.09 -1.63 0.01; Ga 37: -1.88 0.81 1.00; Ga 54: -1.69 -1.81 -0.67; In 6: -0.39 0.85 -2.45; Ga 66: 1.00 -1.75 -1.71; In 19: 1.49 2.04 0.91; O 169: -0.97 -1.25 -2.24; O 149: -2.73 -0.48 -0.01; O 127: -0.99 0.85 2.60; O 166: 2.76 -1.03 -1.49; In 7: 0.66 -2.84 1.65; O 111: 1.02 -0.52 -3.29; In 34: 3.21 1.08 -0.88; O 74: 0.86 2.56 -2.40; O 108: 0.63 -1.45 3.34; O 157: 2.12 1.40 2.77; O 124: 0.08 3.34 1.76; O 168: -2.93 2.28 1.07; O 87: -1.94 2.37 -2.40", "about_this_form": ["A wider search in r²SCAN has since found a lower form at this site and charge.", "Its H is bonded as at charge +1, and metals nearby trap the two further electrons. Except in Ga-rich films with no In, such forms nearly always lie over their site's form at +1 in HSE06, even with the Fermi level at the conduction edge.", "The film doesn't go back once this defect is undone, so its changes include a lasting rearrangement."], "atoms": [{"line": "O 1s of atom 150", "is": "a hydroxyl's O", "neighbours_(and_how_many_O_each_metal_has)": "Ga at 1.94 Å (4 O), In at 2.28 Å (6 O), In at 2.40 Å (4 O); H at 1.004 Å", "from_the_defect_Å": 1.0, "in_the_perfect_film": "Ga at 1.90 Å (5 O), In at 2.17 Å (6 O), In at 2.25 Å (7 O), In at 2.29 Å (6 O)", "moved_from_there_Å": 0.89, "initial-state_shift_in_r²SCAN_eV": 1.12, "of_which_the_change_from_the_perfect_film_eV": 1.38, "shift_with_the_hole_eV": {"r²SCAN": 1.49, "LAK": 1.6, "HSE06": 1.5}}, {"line": "In 3d of atom 34", "is": "a metal with a share of the trapped electrons", "neighbours": "O at 2.11, 2.20, 2.24 and 2.33 Å; nearest metal In at 2.66 Å", "from_the_defect_Å": 3.5, "in_the_perfect_film": "O at 2.09, 2.09, 2.13, 2.16 and 2.16 Å; nearest metal In at 3.13 Å", "moved_from_there_Å": 0.39, "s_electrons_gained_in_r²SCAN": 0.15, "initial-state_shift_in_r²SCAN_eV": 0.07, "of_which_the_change_from_the_perfect_film_eV": 0.06, "shift_with_the_hole_eV": {"r²SCAN": -0.43, "LAK": -0.48, "HSE06": -0.46}}, {"line": "In 3d of atom 19", "is": "a metal with a share of the trapped electrons", "neighbours": "O at 2.07, 2.09, 2.18 and 2.40 Å; nearest metal In at 2.66 Å", "from_the_defect_Å": 2.68, "in_the_perfect_film": "O at 2.09, 2.12, 2.14, 2.17, 2.24 and 2.47 Å; nearest metal Ga at 3.08 Å", "moved_from_there_Å": 0.76, "s_electrons_gained_in_r²SCAN": 0.14, "initial-state_shift_in_r²SCAN_eV": -0.02, "of_which_the_change_from_the_perfect_film_eV": 0.0, "shift_with_the_hole_eV": {"r²SCAN": -0.46, "LAK": -0.53, "HSE06": -0.48}}], "other_atoms_within_4_Å": {"columns": "the atom (and its neighbours), its distance from the defect in Å, its initial-state shift in r²SCAN, and the change in that from the perfect film, in eV", "rows": ["O 78 (InGa2) 1.63 0.57 0.48", "Ga 37 (4 O, was 5 O) 2.28 0.35 0.21", "Ga 54 (4 O) 2.56 0.23 0.32", "In 6 (6 O, was 7 O) 2.62 0.27 0.48", "Ga 66 (5 O) 2.65 0.30 0.15", "O 169 (In2Ga2) 2.74 0.01 0.06", "O 149 (InGa2) 2.78 0.45 0.34", "O 127 (InGa2, was In2Ga2) 2.91 0.22 -0.36", "O 166 (In3Ga) 3.30 -0.07 0.05", "In 7 (6 O) 3.35 -0.28 0.14", "O 111 (In3Ga) 3.49 -0.20 0.34", "O 74 (InGa2) 3.61 0.10 0.59", "O 108 (In3Ga) 3.69 -0.16 -0.14", "O 157 (In3) 3.76 -0.69 -0.40", "O 124 (In2Ga) 3.78 0.00 -0.06", "O 168 (In2Ga) 3.86 0.02 0.23", "O 87 (In2Ga2) 3.89 0.34 0.43"]}, "initial-state_shifts_in_r²SCAN_of_the_cell's_107_O_other_than_a_hydroxyl's": {"mean_change_from_the_perfect_film_of_the_12_within_4_Å_eV": 0.13, "greatest_eV": {"here": 1.12, "at_the_same_sites_in_the_perfect_film": 0.91}, "number_over_+0.8_eV": {"here": 3, "at_the_same_sites_in_the_perfect_film": 3}}, "rough_addition_to_the_shifts_beside_the_defect_if_it_were_alone,_with_no_background_or_free_carriers,_as_a_point_charge_in_the_film's_calculated_static_permittivity_eV": -0.2, "mean_seconds_for_one_hole_on_16_vCPUs,_with_the_last_two_starting_from_r²SCAN's_orbitals": {"the start in PBEsol": 248, "r²SCAN": 405, "LAK": 556, "HSE06": 2381}, "run_times": ["r²SCAN ground state, with core levels and field gradients, in VASP, 2 runs (180 to 181 atoms): 702 to 703 s each on 16 vCPUs (AMD EPYC, Intel Xeon).", "single points with a core hole in r²SCAN, then LAK, then HSE06, in VASP, 3 runs (181 atoms): 2,838 to 4,014 s each on 16 vCPUs (AMD EPYC, Intel Xeon).", "LAK ground state, with core levels and field gradients, in VASP (181 atoms): 683 s on 16 vCPUs (Intel Xeon).", "HSE06 ground state, with core levels and field gradients, in VASP (181 atoms): 4,105 s on 16 vCPUs (AMD EPYC)."]}